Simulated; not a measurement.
{"formula": "MnFeAs", "space_group": "P4/nmm", "property": "phonon-limited electrical resistivity", "method": {"name": "An attempt at harmonic phonons and their coupling to each spin's electrons by linear response in PBEsol, without spin–orbit coupling, and then at the Boltzmann equation with the spins held as they came out, whose result our own script scales to the converged plasma energies", "program": "dft"}, "notes": ["Magnons and disorder of the spins are left out. They add to the resistivity and mix the two spins' currents, the more so the nearer the ordering temperature is, which isn't calculated here.", "These numbers are for spins that are held in order, which can itself make directions differ. If the real crystal orders only below 300 K, or not at all, then at 300 K its current isn't polarised, and any disordered moments may scatter more than the phonons do.", "It's in PBEsol since we don't run r²SCAN's linear response on magnets.", "The remaining notes are on the crystal's structure and ground state.", "r²SCAN puts the magnetic metals Cr, Fe and Co too low in energy beside many of their compounds, so one that has been made can seem unstable, most of all where that element is among its competing phases.", "A non-collinear magnetic order, of which none was calculated, may be lower.", "In square sheets of Fe in tetrahedra, r²SCAN gives moments that are too large, and often a gap. Real crystals with such sheets are mostly metals, with smaller moments or, as in FeSe and LiFeAs, no magnetic order.", "r²SCAN can give a metal moments that are too large, or that the real one lacks, and can choose the wrong order.", "r²SCAN's large moments on Mn made several metals' volumes over 5% too large in our tests."], "caution": "Some of these results are doubtful; see the notes after them.", "structure": {"origin_choice": 2, "cell": {"a": 3.693, "c": 6.435}, "sites": [["Mn", "2c", 0.25, 0.25, 0.3435], ["Fe", "2a", 0.75, 0.25, 0], ["As", "2c", 0.25, 0.25, 0.7325]], "relaxed_in": "r²SCAN", "starting_structure": "a calculated one from the Materials Project"}, "values": {"resistivity_300K_microohm_cm": null}, "ground_state": {"method": "r²SCAN", "program": "dft", "energy_above_hull_meV_per_atom": 4, "magnetic_order": "ferrimagnetic", "kind_of_order_is_decided_in_this_method": false}, "notes_on_the_results": {"notes": ["No value is given. PBEsol loses or turns 46% of its moments, so the response would be of another state than the ground state's. Either state may be the real one.", "The run's numbers follow all the same. They may be far off.", "The DFT code relaxed the crystal again in PBEsol, starting from the ground state's magnetic order, where its volume is 13.1% smaller, its cell's proportions change by 11% and its atoms move by up to 0.11 Å. The moments within its atoms' spheres are 50% below the ground state's, and its net moment is 0.54 μB per formula unit, against the ground state's 2.79. Linear response gave its harmonic phonons and their coupling to each spin's electrons, on a mesh that stands for a supercell 11 Å wide.", "With the spins held as they came out, the Boltzmann equation gives a perfect crystal 182 μΩ cm from phonons at 300 K, as the inverse of its mean conductivity. It is 179 in the plane of a and b, and 189 along c. The mean free path, weighted by the current, is 1.31 nm. That is so short that a real crystal's resistivity would begin to saturate.", "Carriers, in PBEsol: those of the majority spin have a plasma energy of 1.45 eV and 0.39 states per eV per atom, with λ = 0.56 and λ_tr = 0.55. Those of the minority have a plasma energy of 1.62 eV and 0.75 states per eV per atom, with λ = 1.58 and λ_tr = 1.33. λ_tr counts each collision by how much it turns the current.", "By Ziman's formula, each spin's conductivity goes as its plasma energy squared over λ_tr. If only phonons scatter, and no collision flips a spin, the current's spin polarisation is then +32% in the mean over directions, and runs from +23% to +37% with the direction.", "By Drude's formula, the resistivity is scaled from the plasma energies on the Fermi surface's mesh to the converged ones. On half as many points along each axis of that mesh, it differs by up to 6%. For a spin that carries much of the current, the density of states on the mesh for the Fermi surface is 7% below the converged one, so λ is probably about as much too low. The phonons' own mesh wasn't refined. At q = (0, 0, 0.5), q = (0.5, 0, 0), q = (0.5, 0, 0.5) and q = (0.5, 0.5, 0) in the reciprocal axes of the cell that is given, where a distortion would double the primitive cell, the phonons are merely interpolated, so an instability there could be missed.", "The remaining notes are on the crystal's structure and ground state.", "The magnetic order is undecided, since the lowest states are too close to rank with confidence.", "In its magnetic order, a distortion shifts atoms by up to 0.02 Å, which is averaged out in the structure that is given."], "on_the_method": {"known_error": "It leaves out magnons and disorder of the spins, and in our tests it gave 0.24 to 0.79 times the measured resistivities of seven magnets that are ordered at 300 K, and Fe's current a polarisation of 21%, against 77% measured in a film (arXiv:2412.20531). Those runs had passed the checks that this one failed."}}, "run_times": {"this_property": ["PBEsol single point, 2 runs (6 atoms, spin-polarised): 18 s (100 k-points) and 24 s (1,210 k-points) on 4 vCPUs.", "PBEsol relaxation, 2 runs (6 atoms, spin-polarised): 29 s (392 k-points, 10 steps) and 52 s (490 k-points, 3 steps) on 4 vCPUs.", "PBEsol DFPT electron–phonon coupling with its ground state and Boltzmann resistivity (6 atoms, 486 k-points, 18-point q-mesh, 9,216-point fine k- and q-mesh, spin-polarised): 25 min on 60 vCPUs (Intel Xeon).", "Together these used 25 vCPU-hours."]}}